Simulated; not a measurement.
{"formula": "Sr3SnN", "space_group": "Pm-3m", "property": "shifts of the vibrations at Γ with pressure", "method": {"name": "harmonic modes at Γ, from force constants by displacements in r²SCAN+rVV10, in cells with 2% less and more volume, with the shape and atoms relaxed, in the same magnetic order", "program": "The DFT code, with our own scripts for the modes and their slopes", "known_error": "In our only test on a metal, Sb, the slope was nearly twice the measured one, while in 14 insulators without moments, half of 62 measured slopes, all under 10 cm⁻¹ per GPa, were met within 0.4."}, "notes": ["A Grüneisen parameter is −d ln ν/d ln V, and a slope is that times the frequency over the bulk modulus, both at zero pressure and 0 K.", "In our tests, two codes' Grüneisen parameters differed by up to 0.15 for lines above 170 cm⁻¹, and mostly by up to 0.4 for those from 90 to 150, and none under 90 was compared. For a line near 90 cm⁻¹ that pressure softens fast, they were −5.9 and −4.4.", "In our tests on 20 non-magnetic metals in r²SCAN, 1.5 times the k-points along each axis changed the highest line's Grüneisen parameter by 3% or less in 18, and by 10 and 14% in the other two.", "The k-points can move a metal's low modes far: in our tests a denser mesh raised one by half in one metal, and made a large imaginary one real in another.", "The values leave out spin–orbit coupling."], "caution": "Some of these results are doubtful; see the notes after them.", "values": {"highest_mode_slope_cm-1_per_GPa": 7.6, "highest_mode_gruneisen_parameter": 1.48, "least_gruneisen_parameter_of_modes_from_50_cm-1": 0.0, "modes": [{"frequency_cm-1": 84, "symmetry": "T2u", "allowed_in": "neither Raman nor infrared", "gruneisen_parameter": 0.0, "slope_cm-1_per_GPa": -0.1, "kinetic_energy_and_motion": "Sr 100%"}, {"frequency_cm-1": 91, "symmetry": "T1u", "allowed_in": "infrared", "gruneisen_parameter": 1.7, "slope_cm-1_per_GPa": 3.2, "kinetic_energy_and_motion": "Sn 70%, Sr 29%"}, {"frequency_cm-1": 161, "symmetry": "T1u", "allowed_in": "infrared", "gruneisen_parameter": 0.9, "slope_cm-1_per_GPa": 3.0, "kinetic_energy_and_motion": "Sr 99%"}, {"frequency_cm-1": 241, "symmetry": "T1u", "allowed_in": "infrared", "gruneisen_parameter": 1.48, "slope_cm-1_per_GPa": 7.6, "kinetic_energy_and_motion": "N 94%; stretches Sr–N"}], "bulk_modulus_GPa": 47}, "structure": {"cell": {"a": 5.212}, "sites": [["Sr", "3c", 0, 0.5, 0.5], ["Sn", "1a", 0, 0, 0], ["N", "1b", 0.5, 0.5, 0.5]], "relaxed_in": "r²SCAN+rVV10", "starting_structure": "a calculated one, made by putting other elements into a structure from the Materials Project or the Crystallography Open Database and relaxing it with the learned potential PET-OMat"}, "ground_state": {"method": "r²SCAN+rVV10", "program": "dft", "energy_above_hull_meV_per_atom": 10, "magnetic_order": "ferromagnetic", "kind_of_order_is_decided_in_this_method": false}, "notes_on_the_results": {"notes": ["If it's really a metal, free electrons largely hide the infrared lines.", "A separate calculation of its harmonic spectrum, by frozen waves, found no imaginary mode at its own wavevectors.", "The remaining notes are on the crystal's structure and ground state.", "The magnetic order is undecided, since the lowest states are too close to rank with confidence. DFT often gives a metal weak moments that the real one lacks, so this one's may not be real.", "The moments vanish in a run with spin–orbit coupling, so the magnetic order that is given may exist only without it."]}, "run_times": {"this_property": ["r²SCAN+rVV10 relaxation in a fixed cell, 3 runs (5 atoms, 686 k-points, spin-polarised, 1 step): 8 to 14 s each on 16 vCPUs (Intel Xeon), summing to 31 s.", "r²SCAN+rVV10 finite-difference Γ-point phonons with their ground state, 3 runs (5 atoms, 686 k-points, spin-polarised): 61 s to 2.0 min each on 16 vCPUs, summing to 4.9 min.", "Together these used 87 vCPU-minutes."]}}